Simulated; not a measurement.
{"formula": "Au2GeP2", "space_group": "C2/m", "property": "plasma frequency and Fermi velocity", "method": {"name": "r²SCAN", "program": "The DFT code and BoltzTraP2 26.3.1", "known_error": "In our tests on 28 metals, its plasma frequencies missed the measured ones by 13% in the median and were mostly too high, most of all in the magnets Fe and FeSn, at 1.7 and 2.6 times the measured."}, "notes": ["BoltzTraP2 interpolated the bands from 340 irreducible k-points. The sums over the Fermi surface are at 300 K, without spin–orbit coupling. The plasma frequency is Drude's, unscreened. All electrons are taken to have one mean free path λ, which isn't calculated. Correlations that make electrons heavier are left out."], "values": {"plasma_frequency_eV": 3.01, "rms_fermi_velocity_1e5_m_per_s": 4.71, "resistivity_times_mean_free_path_1e-16_ohm_m2": 28.2, "lowest_plasma_frequency_eV": 2.59, "highest_plasma_frequency_eV": 3.61, "resistivity_times_mean_free_path_along_best_axis_1e-16_ohm_m2": 20.1, "resistivity_times_mean_free_path_along_worst_axis_1e-16_ohm_m2": 38.9}, "structure": {"cell": {"a": 5.966, "b": 14.935, "c": 4.78, "beta": 114.32}, "sites": [["Au", "4e", 0.25, 0.25, 0], ["Au", "4h", 0, 0.1124, 0.5], ["Ge", "4i", 0.2912, 0, 0.9929], ["P", "8j", 0.1863, 0.3765, 0.6842]], "relaxed_in": "r²SCAN", "starting_structure": "a calculated one, made by putting other elements into a structure from the Materials Project or the Crystallography Open Database and relaxing it with the learned potential PET-OMat"}, "ground_state": {"method": "r²SCAN", "program": "dft", "energy_above_hull_meV_per_atom": 71, "magnetic_order": "none"}, "notes_on_the_results": {"notes": ["The plasma frequency is 3.61 eV at 21° from [101], 2.71 along b and 2.59 at 7° from [10−1], with a root mean square of 3.01. On their own k-mesh, these sums have 0.30 states per eV and atom at the Fermi level.", "The resistivity times λ is 20.1 × 10⁻¹⁶ Ω m² at 19° from the normal to the ab plane, 32.4 along b and 38.9 at 19° from a, with a harmonic mean of 28.2."]}, "run_times": {"this_property": ["r²SCAN single point with band energies, 3 runs (10 atoms, 256 k-points): from 14 s (bands at 124 k-points) to 22 s (bands at 340 k-points) on 16 vCPUs (AMD EPYC), summing to 57 s.", "BoltzTraP2, band interpolation and Boltzmann transport, 2 runs (10 atoms, 4 bands): 4 s (340 irreducible k-points) and 5 s (124 irreducible k-points) on 4 vCPUs (AMD EPYC).", "Together these used 16 vCPU-minutes."]}}